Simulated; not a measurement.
{"formula": "Ba2Ir2Zn3Ga", "space_group": "Cm", "property": "electric field gradients and quadrupole couplings", "method": {"name": "r²SCAN", "program": "our DFT code", "known_error": "These runs use's own PAW data, which differ from the ground state's."}, "notes": ["The gradients are for atoms at rest. Vzz is the tensor's principal value of largest size. A coupling is the size of eQVzz/h, for the isotope's tabulated quadrupole moment Q (Stone, IAEA, INDC(NDS)-0833, 2021). A site's number counts its element's sites in the structure's order.", "Spin–orbit coupling is left out, which can move the gradients at and beside Ir. In our tests it moved some heavy elements' by next to nothing, and Bi's in Bi₂Se₃ by over half."], "caution": "Some of these results are doubtful; see the notes after them.", "structure": {"cell": {"a": 11.728, "b": 4.219, "c": 7.432, "beta": 90.18}, "sites": [["Ba", "2a", 0, 0, 0], ["Ba", "2a", 0.1002, 0, 0.5045], ["Ir", "2a", 0.2636, 0, 0.9961], ["Ir", "2a", 0.833, 0, 0.5079], ["Zn", "2a", 0.3592, 0, 0.3149], ["Zn", "2a", 0.3679, 0, 0.6889], ["Zn", "2a", 0.7434, 0, 0.1929], ["Ga", "2a", 0.7323, 0, 0.8137]], "relaxed_in": "r²SCAN", "starting_structure": "a calculated one from the Open Quantum Materials Database"}, "values": {"sites": {"Ba1": {"Vzz_1e21_V_per_m2": -13.2, "asymmetry": 0.61, "isotope": "137Ba", "quadrupole_coupling_size_MHz": 75.5, "highest_NQR_line_MHz": 40.0}, "Ba2": {"Vzz_1e21_V_per_m2": -11.7, "asymmetry": 0.88, "isotope": "137Ba", "quadrupole_coupling_size_MHz": 66.7, "highest_NQR_line_MHz": 37.4}, "Ir1": {"Vzz_1e21_V_per_m2": 19.5, "asymmetry": 0.19, "Vzz_axis": "at 84° to its shortest bond (to Ga)", "isotope": "191Ir", "quadrupole_coupling_size_MHz": 384, "highest_NQR_line_MHz": 193}, "Ir2": {"Vzz_1e21_V_per_m2": 18.7, "asymmetry": 0.56, "Vzz_axis": "along a", "isotope": "191Ir", "quadrupole_coupling_size_MHz": 370, "highest_NQR_line_MHz": 194}, "Zn1": {"Vzz_1e21_V_per_m2": 7.74, "asymmetry": 0.01, "isotope": "67Zn", "quadrupole_coupling_size_MHz": 22.8, "highest_NQR_line_MHz": 6.85}, "Zn2": {"Vzz_1e21_V_per_m2": 6.87, "asymmetry": 0.06, "isotope": "67Zn", "quadrupole_coupling_size_MHz": 20.3, "highest_NQR_line_MHz": 6.08}, "Zn3": {"Vzz_1e21_V_per_m2": 8.01, "asymmetry": 0.3, "isotope": "67Zn", "quadrupole_coupling_size_MHz": 23.6, "highest_NQR_line_MHz": 6.97}, "Ga": {"Vzz_1e21_V_per_m2": 7.18, "asymmetry": 0.12, "isotope": "69Ga", "quadrupole_coupling_size_MHz": 29.7, "highest_NQR_line_MHz": 14.9}}}, "ground_state": {"method": "r²SCAN", "program": "our DFT code", "energy_above_hull_meV_per_atom": 62, "magnetic_order": "none"}, "repeats": [{"of": "a calculation of field gradients", "report": ["Electric field gradients at Ir, by VASP in r²SCAN, for the crystal at rest. Vzz is the tensor's principal value of largest size, in 10²¹ V/m², and η its asymmetry. C_Q is the size of eQVzz/h, for ¹⁹¹Ir, which has spin 3/2 and Q = +816 mb. Every atom is held where it was in our DFT code's calculation of the field gradients.", "Ir1: Vzz = +26.2 at 84° to its shortest bond (to Ga) and η = 0.18, so ¹⁹¹Ir has C_Q = 518 MHz and its NQR line at 260 MHz.", "Ir2: Vzz = +24.9 along a and η = 0.59, so ¹⁹¹Ir has C_Q = 491 MHz and its NQR line at 260 MHz.", "Of these sites Ir1 counts, since its gradient is the largest.", "Vzz at other sites: Ba1 −12.7, Ba2 −11.2 (with η = 0.90, so of unsure sign), Zn1 +6.78, Zn2 +6.06, Zn3 +7.07, Ga +6.45.", "Spin–orbit coupling is left out, which can move the gradients at and beside Ir.", "The number of sites follows from the structure, which the repeat holds, so it isn't checked.", "In our repeats of about 150 crystals, VASP's gradients of over 10²¹ V/m² at Os to Hg differed in size from those of our DFT code by a median 19%, and were the larger four times in five."]}], "notes_on_the_results": {"notes": ["By Löwdin's projections in our DFT code, Ir1's d orbitals hold 8.42 electrons, and dxy + dx²−y² − (dxz + dyz)/2 − dz² is −0.10, with z along the axis of Vzz; Ir2's d orbitals hold 8.48 electrons, and dxy + dx²−y² − (dxz + dyz)/2 − dz² is −0.05, with z along the axis of Vzz. These counts move charge from anions to cations, so they compare only between sites with like neighbours, and to about 0.03 electron. A positive imbalance makes Vzz more positive, but uneven p orbitals, which aren't counted, often outweigh it.", "The gradient at Ir1 and Ir2 is less sure than the known error says.", "At Ba1, Ba2, Zn1, Zn2, Zn3 and Ga, a coarser mesh of k-points may change the gradient by up to a quarter, or by 0.04 × 10²¹ V/m² where it is small.", "Where the asymmetry is near 1, Vzz's sign and axis say little."]}, "run_times": {"this_property": ["Our DFT code, r²SCAN single point with electric field gradients (8 atoms, 2,240 k-points): 1.9 min on 16 vCPUs (Intel Xeon).", "Our DFT code, r²SCAN single point with electric field gradients on a coarser k-mesh as a check (8 atoms, 1,080 k-points): 3.3 min on 4 vCPUs (Intel Xeon).", "Our DFT code, r²SCAN single point (8 atoms, 540 k-points): 40 s on 16 vCPUs (Intel Xeon).", "Together these used 54 vCPU-minutes."]}}